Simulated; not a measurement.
{"material": "β-Al₀.₂₅Ga₁.₇₅O₃/β-Al₁.₅In₀.₅O₃ on β-Al₀.₂₅Ga₁.₇₅O₃(010)", "family": "junctions of β-Ga₂O₃'s alloys", "design": {"substrate": "beta-Al0.25Ga1.75O3", "face": "010", "first": "beta-Al0.25Ga1.75O3", "second": "beta-Al1.5In0.5O3"}, "junction": "β-Al₀.₂₅Ga₁.₇₅O₃/β-Al₁.₅In₀.₅O₃ on β-Al₀.₂₅Ga₁.₇₅O₃(010)", "structure": "β-gallia", "substrate": "β-Al₀.₂₅Ga₁.₇₅O₃", "face": "(010)", "method": {"program": "dft", "version": "0.2.0 for most permittivities and relaxations of superlattices", "settings": "PAW at 520 eV. Each layer is relaxed in r²SCAN as a strained bulk crystal. Its band edges are those of a dielectric-dependent hybrid, which is PBE0 with its share of exact exchange set once to the inverse of the layer's electronic permittivity in r²SCAN. r²SCAN adds the shifts from a finer k-mesh and from spin–orbit coupling. The potentials at the atoms of an r²SCAN superlattice line up the two layers, whose middles are held while the interfaces relax, and the barriers are the mean of its two interfaces'."}, "check_against_measurements": {"summary": "The barrier for electrons was compared with 10 measured junctions of β-(Al,Ga)₂O₃ on β-Ga₂O₃ (Bhuiyan et al., 2020, 2021 and 2023; Wakabayashi et al., 2018), each a valence offset from photoemission plus measured gaps, with up to 52% Al, which was rounded to eighths. Its mean error was 0.07 eV in a value and 0.12 eV in a change between two junctions, but nine of the ten come from one laboratory and are uncertain by 0.15 to 0.2 eV, and four are on (100), which isn't offered here since its calculated value depends by up to 0.2 eV on where the alloy's cell is cut. The barrier for holes, on which the type of alignment rests, failed its check, and the face's effect, alloys with In or more Al, other substrates and the gaps are unchecked.", "properties": {"barrier for electrons": {"bar": "met", "least_change_taken_as_resolved": "0.2 eV"}}, "failed": {"barrier for holes": "an error in a change of 0.133 eV, against a bar of 0.06 and 0.125 for predicting no change"}}, "warnings": "An alloy is one small ordered cell, the interfaces are undoped, and the atoms don't vibrate. Whether a layer could be grown, or would relax its strain, separate or take another structure, is untested.", "definitions": "The barrier for electrons is the second layer's conduction edge less the first's, and that for holes is the first's valence edge less the second's. Of the four methods, the last is the result, and the only one that the check against measurements speaks of. The substrate only sets the lattice in the plane. Strain is positive under tension, against a lattice that in an alloy is interpolated linearly between calculated ones.", "barriers_from_the_first_layer_into_the_second_eV": {"r²SCAN": {"electrons": 0.535, "holes": -0.044}, "HSE06": {"electrons": 0.419, "holes": -0.012}, "dielectric-dependent hybrid": {"electrons": 0.549, "holes": 0.254}, "that hybrid with spin–orbit coupling": {"electrons": 0.549, "holes": 0.255}}, "calculated_alignment": "straddling (type I)", "layers": [{"material": "β-Al₀.₂₅Ga₁.₇₅O₃", "is_an_ordered_model_of_an_alloy": true, "strains_along_the_cell_vectors_in_the_plane_percent": [0.0, 0.0], "principal_strains_in_the_plane_percent": [0.0, 0.0], "strain_along_the_growth_percent": -0.18, "mean_bonds_A": {"Al–O": 1.942, "Ga–O": 1.993, "Ga–O in tetrahedra": 1.843}, "electronic_permittivity_r2scan": 3.66, "share_of_exact_exchange": 0.273, "orbitals_of_the_edges_r2scan": {"valence": {"O 2p": 0.985, "Ga 4p": 0.005, "Ga 3d": 0.006}, "conduction": {"O 2s": 0.314, "O 2p": 0.026, "Al 3s": 0.039, "Ga 4s": 0.607, "Ga 4p": 0.013}}, "gap_eV": {"r²SCAN": 3.211, "HSE06": 4.351, "dielectric-dependent hybrid": 5.309, "that hybrid with spin–orbit coupling": 5.31}, "structure_before_relaxing_A": {"symbols": ["O", "O", "O", "O", "O", "O", "O", "O", "O", "O", "O", "O", "Al", "Ga", "Ga", "Ga", "Ga", "Ga", "Ga", "Ga"], "cell": [[5.785, 0.0, 0.0], [-2.9179, 11.843862, 0.0], [0.0, 0.0, 3.023]], "positions": [[0.154896, 1.954237, 0.0], [2.752158, 2.048988, 0.0], [0.039466, 5.874555, 0.0], [2.827633, 5.969306, 0.0], [0.114941, 9.794874, 0.0], [2.712203, 9.889625, 0.0], [4.286583, 0.047375, 1.5115], [1.573892, 3.872943, 1.5115], [4.171153, 3.967694, 1.5115], [-1.304054, 7.876168, 1.5115], [1.293208, 7.970919, 1.5115], [-1.419484, 11.796486, 1.5115], [2.976424, 4.026913, 0.0], [-0.109324, 7.816949, 0.0], [1.349626, 1.895018, 1.5115], [1.517474, 9.948844, 1.5115], [4.336464, 1.065948, 0.0], [-1.469364, 10.777914, 0.0], [-0.010414, 4.855983, 1.5115], [2.877514, 6.987878, 1.5115]]}, "structure_after_relaxing_A": {"symbols": ["O", "O", "O", "O", "O", "O", "O", "O", "O", "O", "O", "O", "Al", "Ga", "Ga", "Ga", "Ga", "Ga", "Ga", "Ga"], "cell": [[5.785, 0.0, 0.0], [-2.9179, 11.843862, 0.0], [0.0, 0.0, 3.017484]], "positions": [[0.157082, 1.990999, 0.0], [2.77587, 2.116999, 0.0], [0.026928, 5.853687, 0.0], [2.831387, 5.894978, 0.0], [0.114387, 9.785463, 0.0], [2.722528, 9.902598, 0.0], [4.29579, 0.057468, 1.508742], [1.608932, 3.893944, 1.508742], [4.114843, 3.992403, 1.508742], [-1.323788, 7.848258, 1.508742], [1.297678, 7.954128, 1.508742], [-1.413045, 11.827394, 1.508742], [2.962351, 4.040322, 0.0], [-0.109235, 7.778723, 0.0], [1.374997, 1.91109, 1.508742], [1.513877, 9.958215, 1.508742], [4.33982, 1.100389, 0.0], [-1.459147, 10.781283, 0.0], [-0.02691, 4.808947, 1.508742], [2.86665, 6.941329, 1.508742]]}}, {"material": "β-Al₁.₅In₀.₅O₃", "is_an_ordered_model_of_an_alloy": true, "strains_along_the_cell_vectors_in_the_plane_percent": [0.23, -0.69], "principal_strains_in_the_plane_percent": [-1.28, 0.47], "strain_along_the_growth_percent": 0.85, "mean_bonds_A": {"In–O": 2.135, "Al–O": 1.968, "Al–O in tetrahedra": 1.773}, "electronic_permittivity_r2scan": 3.22, "share_of_exact_exchange": 0.311, "orbitals_of_the_edges_r2scan": {"valence": {"O 2p": 0.969, "Al 3p": 0.02}, "conduction": {"O 2s": 0.284, "O 2p": 0.093, "In 5s": 0.312, "In 5p": 0.021, "Al 3s": 0.282, "Al 3p": 0.007}}, "gap_eV": {"r²SCAN": 3.702, "HSE06": 4.758, "dielectric-dependent hybrid": 6.112, "that hybrid with spin–orbit coupling": 6.114}, "structure_before_relaxing_A": {"symbols": ["O", "O", "O", "O", "O", "O", "O", "O", "O", "O", "O", "O", "In", "In", "Al", "Al", "Al", "Al", "Al", "Al"], "cell": [[5.785, 0.0, 0.0], [-2.9179, 11.843862, 0.0], [0.0, 0.0, 3.04241]], "positions": [[0.154896, 1.954237, 0.0], [2.752158, 2.048988, 0.0], [0.039466, 5.874555, 0.0], [2.827633, 5.969306, 0.0], [0.114941, 9.794874, 0.0], [2.712203, 9.889625, 0.0], [4.286583, 0.047375, 1.521205], [1.573892, 3.872943, 1.521205], [4.171153, 3.967694, 1.521205], [-1.304054, 7.876168, 1.521205], [1.293208, 7.970919, 1.521205], [-1.419484, 11.796486, 1.521205], [2.976424, 4.026913, 0.0], [-0.109324, 7.816949, 0.0], [1.349626, 1.895018, 1.521205], [1.517474, 9.948844, 1.521205], [4.336464, 1.065948, 0.0], [-1.469364, 10.777914, 0.0], [-0.010414, 4.855983, 1.521205], [2.877514, 6.987878, 1.521205]]}, "structure_after_relaxing_A": {"symbols": ["O", "O", "O", "O", "O", "O", "O", "O", "O", "O", "O", "O", "In", "In", "Al", "Al", "Al", "Al", "Al", "Al"], "cell": [[5.785, 0.0, 0.0], [-2.9179, 11.843862, 0.0], [0.0, 0.0, 3.060942]], "positions": [[0.151669, 1.746954, 0.0], [2.714116, 1.844865, -0.0], [0.081006, 5.667119, -0.0], [2.786094, 6.176743, 0.0], [0.152983, 9.998997, 0.0], [2.71543, 10.096908, -0.0], [4.302148, 0.108598, 1.530471], [1.406761, 3.681812, 1.530471], [4.288897, 3.923585, 1.530471], [-1.421798, 7.920276, 1.530471], [1.460338, 8.16205, 1.530471], [-1.435049, 11.735263, 1.530471], [2.905733, 4.010191, -0.0], [-0.038634, 7.833671, 0.0], [1.297131, 1.722418, 1.530471], [1.569969, 10.121444, 1.530471], [4.320089, 1.001781, 0.0], [-1.45299, 10.842081, -0.0], [0.004304, 4.759587, 1.530471], [2.862796, 7.084275, 1.530471]]}}], "superlattice": {"thicknesses_A": {"β-Al₀.₂₅Ga₁.₇₅O₃": 10.6, "β-Al₁.₅In₀.₅O₃": 10.7}, "atoms_held": [2, 5, 9, 12, 16, 19, 22, 25, 29, 32, 36, 39, 44, 47, 50, 53, 58, 61, 64, 67, 71, 74, 78, 81, 85, 88, 93, 96, 100, 103, 107, 110, 113, 116, 121, 124, 127, 130, 135, 138], "structure_before_relaxing_A": {"symbols": ["O", "O", "O", "O", "O", "O", "O", "O", "O", "O", "O", "O", "O", "O", "O", "O", "O", "O", "O", "O", "O", "O", "O", "O", "O", "O", "O", "O", "O", "O", "O", "O", "O", "O", "O", "O", "O", "O", "O", "O", "O", "O", "Al", "Al", "Al", "Al", "Ga", "Ga", "Ga", "Ga", "Ga", "Ga", "Ga", "Ga", "Ga", "Ga", "Ga", "Ga", "Ga", "Ga", "Ga", "Ga", "Ga", "Ga", "Ga", "Ga", "Ga", "Ga", "Ga", "Ga", "O", "O", "O", "O", "O", "O", "O", "O", "O", "O", "O", "O", "O", "O", "O", "O", "O", "O", "O", "O", "O", "O", "O", "O", "O", "O", "O", "O", "O", "O", "O", "O", "O", "O", "O", "O", "O", "O", "O", "O", "O", "O", "In", "In", "In", "In", "In", "In", "In", "Al", "Al", "Al", "Al", "Al", "Al", "Al", "Al", "Al", "Al", "Al", "Al", "Al", "Al", "Al", "Al", "Al", "Al", "Al", "Al", "Al"], "cell": [[5.785, 0.0, 0.0], [-2.9179, 11.843862, 0.0], [0.0, 0.0, 21.274491]], "positions": [[0.157082, 1.990999, 0.0], [0.157082, 1.990999, 3.017484], [0.157082, 1.990999, 6.034968], [0.157082, 1.990999, 9.052452], [2.77587, 2.116999, 3.017484], [2.77587, 2.116999, 6.034968], [2.77587, 2.116999, 9.052452], [0.026928, 5.853687, 0.0], [0.026928, 5.853687, 3.017484], [0.026928, 5.853687, 6.034968], [0.026928, 5.853687, 9.052452], [2.831387, 5.894978, 3.017484], [2.831387, 5.894978, 6.034968], [2.831387, 5.894978, 9.052452], [0.114387, 9.785463, 0.0], [0.114387, 9.785463, 3.017484], [0.114387, 9.785463, 6.034968], [0.114387, 9.785463, 9.052452], [2.722528, 9.902598, 3.017484], [2.722528, 9.902598, 6.034968], [2.722528, 9.902598, 9.052452], [4.29579, 0.057468, 1.508742], [4.29579, 0.057468, 4.526226], [4.29579, 0.057468, 7.54371], [1.608932, 3.893944, 1.508742], [1.608932, 3.893944, 4.526226], [1.608932, 3.893944, 7.54371], [1.608932, 3.893944, 10.561194], [4.114843, 3.992403, 1.508742], [4.114843, 3.992403, 4.526226], [4.114843, 3.992403, 7.54371], [-1.323788, 7.848258, 1.508742], [-1.323788, 7.848258, 4.526226], [-1.323788, 7.848258, 7.54371], [-1.323788, 7.848258, 10.561194], [1.297678, 7.954128, 1.508742], [1.297678, 7.954128, 4.526226], [1.297678, 7.954128, 7.54371], [-1.413045, 11.827394, 1.508742], [-1.413045, 11.827394, 4.526226], [-1.413045, 11.827394, 7.54371], [-1.413045, 11.827394, 10.561194], [2.962351, 4.040322, 0.0], [2.962351, 4.040322, 3.017484], [2.962351, 4.040322, 6.034968], [2.962351, 4.040322, 9.052452], [-0.109235, 7.778723, 3.017484], [-0.109235, 7.778723, 6.034968], [-0.109235, 7.778723, 9.052452], [1.374997, 1.91109, 1.508742], [1.374997, 1.91109, 4.526226], [1.374997, 1.91109, 7.54371], [1.513877, 9.958215, 1.508742], [1.513877, 9.958215, 4.526226], [1.513877, 9.958215, 7.54371], [1.513877, 9.958215, 10.561194], [4.33982, 1.100389, 0.0], [4.33982, 1.100389, 3.017484], [4.33982, 1.100389, 6.034968], [4.33982, 1.100389, 9.052452], [-1.459147, 10.781283, 3.017484], [-1.459147, 10.781283, 6.034968], [-1.459147, 10.781283, 9.052452], [-0.02691, 4.808947, 1.508742], [-0.02691, 4.808947, 4.526226], [-0.02691, 4.808947, 7.54371], [2.86665, 6.941329, 1.508742], [2.86665, 6.941329, 4.526226], [2.86665, 6.941329, 7.54371], [2.86665, 6.941329, 10.561194], [0.151669, 1.746954, 12.091665], [0.151669, 1.746954, 15.152607], [0.151669, 1.746954, 18.213549], [2.714116, 1.844865, 12.091665], [2.714116, 1.844865, 15.152607], [2.714116, 1.844865, 18.213549], [2.714116, 1.844865, 0.0], [0.081006, 5.667119, 12.091665], [0.081006, 5.667119, 15.152607], [0.081006, 5.667119, 18.213549], [2.786094, 6.176743, 12.091665], [2.786094, 6.176743, 15.152607], [2.786094, 6.176743, 18.213549], [2.786094, 6.176743, 0.0], [0.152983, 9.998997, 12.091665], [0.152983, 9.998997, 15.152607], [0.152983, 9.998997, 18.213549], [2.71543, 10.096908, 12.091665], [2.71543, 10.096908, 15.152607], [2.71543, 10.096908, 18.213549], [2.71543, 10.096908, 0.0], [4.302148, 0.108598, 10.561194], [4.302148, 0.108598, 13.622136], [4.302148, 0.108598, 16.683078], [4.302148, 0.108598, 19.74402], [1.406761, 3.681812, 13.622136], [1.406761, 3.681812, 16.683078], [1.406761, 3.681812, 19.74402], [4.288897, 3.923585, 10.561194], [4.288897, 3.923585, 13.622136], [4.288897, 3.923585, 16.683078], [4.288897, 3.923585, 19.74402], [-1.421798, 7.920276, 13.622136], [-1.421798, 7.920276, 16.683078], [-1.421798, 7.920276, 19.74402], [1.460338, 8.16205, 10.561194], [1.460338, 8.16205, 13.622136], [1.460338, 8.16205, 16.683078], [1.460338, 8.16205, 19.74402], [-1.435049, 11.735263, 13.622136], [-1.435049, 11.735263, 16.683078], [-1.435049, 11.735263, 19.74402], [2.905733, 4.010191, 12.091665], [2.905733, 4.010191, 15.152607], [2.905733, 4.010191, 18.213549], [-0.038634, 7.833671, 12.091665], [-0.038634, 7.833671, 15.152607], [-0.038634, 7.833671, 18.213549], [-0.038634, 7.833671, 0.0], [1.297131, 1.722418, 10.561194], [1.297131, 1.722418, 13.622136], [1.297131, 1.722418, 16.683078], [1.297131, 1.722418, 19.74402], [1.569969, 10.121444, 13.622136], [1.569969, 10.121444, 16.683078], [1.569969, 10.121444, 19.74402], [4.320089, 1.001781, 12.091665], [4.320089, 1.001781, 15.152607], [4.320089, 1.001781, 18.213549], [-1.45299, 10.842081, 12.091665], [-1.45299, 10.842081, 15.152607], [-1.45299, 10.842081, 18.213549], [-1.45299, 10.842081, 0.0], [0.004304, 4.759587, 10.561194], [0.004304, 4.759587, 13.622136], [0.004304, 4.759587, 16.683078], [0.004304, 4.759587, 19.74402], [2.862796, 7.084275, 13.622136], [2.862796, 7.084275, 16.683078], [2.862796, 7.084275, 19.74402]]}, "structure_after_relaxing_A": {"symbols": ["O", "O", "O", "O", "O", "O", "O", "O", "O", "O", "O", "O", "O", "O", "O", "O", "O", "O", "O", "O", "O", "O", "O", "O", "O", "O", "O", "O", "O", "O", "O", "O", "O", "O", "O", "O", "O", "O", "O", "O", "O", "O", "Al", "Al", "Al", "Al", "Ga", "Ga", "Ga", "Ga", "Ga", "Ga", "Ga", "Ga", "Ga", "Ga", "Ga", "Ga", "Ga", "Ga", "Ga", "Ga", "Ga", "Ga", "Ga", "Ga", "Ga", "Ga", "Ga", "Ga", "O", "O", "O", "O", "O", "O", "O", "O", "O", "O", "O", "O", "O", "O", "O", "O", "O", "O", "O", "O", "O", "O", "O", "O", "O", "O", "O", "O", "O", "O", "O", "O", "O", "O", "O", "O", "O", "O", "O", "O", "O", "O", "In", "In", "In", "In", "In", "In", "In", "Al", "Al", "Al", "Al", "Al", "Al", "Al", "Al", "Al", "Al", "Al", "Al", "Al", "Al", "Al", "Al", "Al", "Al", "Al", "Al", "Al"], "cell": [[5.785, 0.0, 0.0], [-2.9179, 11.843862, 0.0], [0.0, 0.0, 21.274491]], "positions": [[0.195218, 1.882778, -0.089265], [0.170127, 1.978706, 2.990853], [0.157082, 1.990999, 6.034968], [0.207926, 1.882468, 9.122668], [2.771288, 2.102545, 3.01144], [2.77587, 2.116999, 6.034968], [2.756833, 2.077327, 9.093577], [0.049097, 5.717301, -0.070133], [0.024342, 5.84292, 2.995227], [0.026928, 5.853687, 6.034968], [0.053088, 5.850821, 9.111175], [2.800713, 5.865206, 3.028517], [2.831387, 5.894978, 6.034968], [2.805547, 5.871069, 9.056935], [0.131242, 9.964366, -0.085369], [0.125657, 9.798868, 3.010655], [0.114387, 9.785463, 6.034968], [0.127365, 9.821257, 9.04363], [2.72138, 9.957886, 3.011334], [2.722528, 9.902598, 6.034968], [2.720098, 9.964577, 9.070323], [4.297392, 0.093306, 1.488071], [4.29579, 0.057468, 4.526226], [4.299987, 0.079364, 7.555179], [1.602406, 3.86091, 1.494306], [1.608932, 3.893944, 4.526226], [1.601148, 3.881428, 7.541424], [1.490789, 3.787136, 10.449936], [4.08565, 3.989882, 1.526307], [4.114843, 3.992403, 4.526226], [4.122097, 3.991022, 7.514768], [-1.40729, 7.866952, 1.650049], [-1.323788, 7.848258, 4.526226], [-1.323891, 7.829391, 7.524282], [-1.364386, 7.913043, 10.412445], [1.356547, 8.004895, 1.583534], [1.297678, 7.954128, 4.526226], [1.30549, 7.958203, 7.536585], [-1.41016, 11.779018, 1.435474], [-1.413045, 11.827394, 4.526226], [-1.402963, 11.817521, 7.546091], [-1.418457, 11.803405, 10.634025], [2.92668, 4.001645, 0.041545], [2.949395, 4.015776, 3.036132], [2.962351, 4.040322, 6.034968], [2.947978, 3.994818, 8.985067], [-0.099293, 7.793984, 3.056542], [-0.109235, 7.778723, 6.034968], [-0.083461, 7.811894, 8.994044], [1.370568, 1.85698, 1.46106], [1.374997, 1.91109, 4.526226], [1.362925, 1.883665, 7.564758], [1.573074, 10.022546, 1.46511], [1.513877, 9.958215, 4.526226], [1.519534, 9.991354, 7.556471], [1.556768, 10.044377, 10.614093], [4.335457, 1.080509, -0.064132], [4.344557, 1.099494, 3.014101], [4.33982, 1.100389, 6.034968], [4.342674, 1.097175, 9.08846], [-1.441088, 10.795551, 2.995294], [-1.459147, 10.781283, 6.034968], [-1.445412, 10.809296, 9.087288], [-0.039043, 4.763751, 1.500681], [-0.02691, 4.808947, 4.526226], [-0.026848, 4.831407, 7.565188], [2.847087, 6.889177, 1.512563], [2.86665, 6.941329, 4.526226], [2.865345, 6.930835, 7.546919], [2.86933, 6.989655, 10.514608], [0.158429, 1.822487, 12.104358], [0.151669, 1.746954, 15.152607], [0.152077, 1.803907, 18.209873], [2.733517, 1.889506, 12.080409], [2.714116, 1.844865, 15.152607], [2.725606, 1.870681, 18.216906], [2.749077, 2.064031, -0.06057], [0.03246, 5.61724, 12.082414], [0.081006, 5.667119, 15.152607], [0.026101, 5.614207, 18.23657], [2.797959, 6.150829, 12.161032], [2.786094, 6.176743, 15.152607], [2.758992, 6.157955, 18.182975], [2.797032, 5.934271, -0.088587], [0.132284, 9.960039, 12.147238], [0.152983, 9.998997, 15.152607], [0.149693, 9.971981, 18.211228], [2.75443, 10.041228, 12.16129], [2.71543, 10.096908, 15.152607], [2.725498, 10.085627, 18.196278], [2.751953, 10.045651, -0.093178], [4.297788, 0.105344, 10.630541], [4.308216, 0.107064, 13.622634], [4.302148, 0.108598, 16.683078], [4.305057, 0.072977, 19.674854], [1.433053, 3.691906, 13.607907], [1.406761, 3.681812, 16.683078], [1.484949, 3.757224, 19.841981], [4.224299, 3.988432, 10.346481], [4.293384, 3.887689, 13.61054], [4.288897, 3.923585, 16.683078], [4.188593, 3.95735, 19.942479], [-1.416979, 7.922289, 13.612047], [-1.421798, 7.920276, 16.683078], [-1.473465, 7.87795, 19.74939], [1.347738, 8.035308, 10.470786], [1.438644, 8.148518, 13.610999], [1.460338, 8.16205, 16.683078], [1.444312, 8.1052, 19.756148], [-1.42968, 11.764929, 13.634625], [-1.435049, 11.735263, 16.683078], [-1.417263, 11.791513, 19.716254], [2.960986, 4.039229, 12.022102], [2.905733, 4.010191, 15.152607], [2.935606, 4.031642, 18.264738], [-0.076739, 7.776793, 12.04628], [-0.038634, 7.833671, 15.152607], [-0.055882, 7.789102, 18.234558], [-0.110409, 7.813009, 0.0297], [1.356664, 1.820604, 10.613106], [1.307119, 1.758866, 13.642247], [1.297131, 1.722418, 16.683078], [1.356136, 1.803339, 19.701815], [1.551523, 10.100327, 13.643076], [1.569969, 10.121444, 16.683078], [1.55901, 10.072331, 19.697025], [4.339895, 1.041669, 12.125632], [4.320089, 1.001781, 15.152607], [4.333682, 1.02237, 18.192142], [-1.443339, 10.845818, 12.129037], [-1.45299, 10.842081, 15.152607], [-1.445902, 10.837392, 18.209995], [-1.446795, 10.846328, -0.068481], [-0.003037, 4.772461, 10.513313], [0.007927, 4.738615, 13.624469], [0.004304, 4.759587, 16.683078], [-0.026213, 4.707065, 19.777183], [2.858531, 7.10087, 13.643939], [2.862796, 7.084275, 16.683078], [2.830764, 6.993629, 19.747884]]}}, "run_times": ["r²SCAN relaxation of a strained layer in the DFT code, 2 runs (20 atoms): 20 to 49 s each on 16 vCPUs (AMD EPYC).", "r²SCAN bands and permittivity of a strained layer in the DFT code, 2 runs (20 atoms): 50 to 200 s each on 16 vCPUs (AMD EPYC, Intel Xeon).", "r²SCAN, HSE06, dielectric-dependent hybrid and spin–orbit levels of a strained layer in the DFT code, 2 runs (20 atoms): 126 to 144 s each on 16 vCPUs (AMD EPYC).", "r²SCAN relaxation of the superlattice (140 atoms): 79 s on 16 vCPUs (AMD EPYC)."]}